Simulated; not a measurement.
{"step": "Ta(CH3)2(NH)* → Ta(CH3)2* + NH*", "face": "ε-TaN(10-11)", "about": "Part of a network of reactions for the thermal atomic layer deposition of TaN on itself. The slab was cut from the crystal at rev-vdW-DF2's lattice (a = 5.210, c = 2.913 Å), and is 9.2 Å thick, with its lowest 58% of atoms held and N outermost. In rev-vdW-DF2 it had the lowest surface energy of 12 endings with the film's own formula, of 4 low-index faces that aren't polar, each in its smallest cell. In rev-vdW-DF2's tests of this slab with Cl, CO and an adatom, a finer k-mesh than the energies' moved an energy of adsorption by up to 0.02 eV (0.7%), a wider cell (where the site was the same) by 0.006 eV (0.3%), and more held layers by 0.03 eV (1.1%), where the percentages are of those energies' mean size. Vibrations are taken on a rigid slab, so by the reduced mass the stretch of a bond to one of its N, other than H's, can be a quarter or more too low. The film is taken to be this form of the crystal, though it may grow in another, or be amorphous.", "method": "Plane-wave PAW DFT in our DFT code. rev-vdW-DF2 made the structures and vibrations, from starts that learned potentials proposed, and r²SCAN+rVV10, optB88-vdW and RPBE are single points on those structures. optB88-vdW is close kin to rev-vdW-DF2, so their agreement shows little, and RPBE has no dispersion, so it binds large fragments too weakly. A star marks what is adsorbed. Each fragment is alone in its cell on a clean face, where a film that grows is crowded and rough. Energies are electronic, with no zero-point energy unless they say so. The slab is Ta48N48, with its lowest 56 atoms held, in a cell of 1.12 nm² by 27.5 Å, with a dipole correction. Its k-mesh is 2×2 shifted for structures and 3×3 shifted for energies, which are extrapolated from a Gaussian smearing of 0.2 eV. Each energy had a search for lower electronic states. rev-vdW-DF2's also tested for a magnet, and the other methods have spin only where it found one. Wavenumbers are with the slab held still, so by the reduced mass the stretch of a bond to one of its atoms is too low, by up to about half where that atom is much the lighter. Reactants and products are each at their lowest found, and apart, from runs that aren't among those timed here. Atoms count as bonded within 1.22 times the sum of their covalent radii plus 0.1 Å, and hollows of different stacking aren't told apart.", "search": "The learned potential PET-MAD began 18 scans and 40 guesses with the bonds half made, and refined the lowest, which it also tried at 24 other places. Another learned potential climbed from 32 copies of the lowest tops. DFT tried 1 of the lowest paths, and a lower one may exist. Moves between sites and conformers are taken to be faster than the step. One calculator jumped between all these structures, which is the likely cause of any warning on its trajectory's energy.", "known_errors": ["Against 15 barriers of small molecules on Ru, Rh, Ir and NiAl, derived from measurements (three are those of functionals that match molecular beams, one of them RPBE), the mean absolute error was 0.41 eV (46% of the mean size) in rev-vdW-DF2, 0.50 (55%) in r²SCAN+rVV10, 0.35 (39%) in optB88-vdW and 0.16 (18%) in RPBE. On average rev-vdW-DF2 put the 7 from the gas 0.56 eV (77%) too low, the 5 splittings on the surface 0.29 eV (31%) too low and the 3 recombinations 0.28 eV (22%) too high. In rev-vdW-DF2, 29 differences between them of over 0.2 eV (0.87 on average) were 58% off, and 86% had the right sign. So rev-vdW-DF2 missed our pass mark (0.2 eV and 25%, with differences under 50% off and 85% right in sign). RPBE met it. Trends between faces are barely tested. No measured case had a halogen, a precursor or a large ligand, or was on Mo or a silicide.", "In all 26 whole reactions that were checked against tabulated enthalpies (of metal halides, carbonyls and RuO₄), all four methods put the way from the gaseous precursor to the film too far uphill, by a mean 1.6 to 1.9 eV a molecule (47% to 57% of the mean size). Their spread doesn't show this error, and how it's shared among the steps is unknown.", "A random 162 steps were searched again on PET-MAD alone, about three times as hard and from another seed. In rev-vdW-DF2 its top was over 0.1 eV lower (about 14% of a typical barrier) in 24, and that much higher in 11. Only 10 of the lower ones were converged saddles that lead to the products, and those were at most 0.5 eV lower.", "As a test of the program alone, VASP made r²SCAN+rVV10 single points on the same structures for 1099 steps of smaller fragments without spin. Its barriers differed from our DFT code's by a mean 0.004 eV (0.6% of their mean size), and by at most 0.03."], "outcome": "The top is a saddle that was converged on DFT's forces, with a negative curvature along its mode. DFT relaxations from its two sides gave the structures before and after it. Those could stop at 0.05 eV/Å, so either may be a shelf and no true minimum.", "top_above_the_reactants_eV": {"rev-vdW-DF2": 0.96, "r²SCAN+rVV10": 1.08, "optB88-vdW": 0.99, "RPBE": 0.98, "range": "0.12 eV, 12% of their mean size (0.12 eV without RPBE)"}, "reaction_energy_eV": {"rev-vdW-DF2": 0.48, "r²SCAN+rVV10": 0.54, "optB88-vdW": 0.51, "RPBE": 0.43, "range": "0.11 eV, 22% of their mean size (0.06 eV without RPBE)", "signs": "agree"}, "rates": {"about": "By transition-state theory, at kT/h over the highest in free energy of the top and the two sides, with no tunnelling, diffusion or count of equivalent paths. Where two fragments meet, a constant is per site, and is to be multiplied by both coverages. The adsorbate's atoms vibrate harmonically on a rigid slab, with imaginary modes and those under 50 cm⁻¹ raised to that, which understates the entropy of what is loosely bound.", "°C": [200, 300, 400], "forward": {"rev-vdW-DF2_zero_point_change_to_the_top_eV": 0.02, "rev-vdW-DF2_prefactor_over_the_top_at_300_°C_per_s": "2.5e+12", "log10_rate_constant_per_s": {"rev-vdW-DF2": [1.9, 3.8, 5.1], "r²SCAN+rVV10": [0.7, 2.8, 4.2], "optB88-vdW": [1.6, 3.5, 4.9], "RPBE": [1.7, 3.6, 4.9], "range": [1.2, 1.0, 0.9], "range_without_RPBE": [1.2, 1.0, 0.9]}}, "backward": {"rev-vdW-DF2_zero_point_change_to_the_top_eV": -0.01, "rev-vdW-DF2_prefactor_over_the_top_at_300_°C_per_s": "1.9e+12", "log10_rate_constant_per_s": {"rev-vdW-DF2": [7.1, 8.0, 8.7], "r²SCAN+rVV10": [6.6, 7.6, 8.3], "optB88-vdW": [7.2, 8.1, 8.7], "RPBE": [6.4, 7.5, 8.2], "range": [0.8, 0.6, 0.5], "range_without_RPBE": [0.6, 0.5, 0.4]}}}, "in_rev-vdW-DF2": {"apart": {"Ta(CH3)2(NH)*": "Ta to 1 N and 4 Ta; C to 1 Ta; H to 1 Ta; N to 2 Ta", "Ta(CH3)2*": "Ta to 2 N and 4 Ta; C to 1 Ta; H to 1 Ta", "NH*": "N to 3 Ta"}, "along_the_path": {"before": {"eV_against_the_top_on_the_structures_mesh": -0.54, "parting_Ta1–N10_Å": 2.16, "bonded": "Ta to 2 N and 4 Ta; C to 1 Ta; H to 1 Ta; N to 2 Ta"}, "top": {"eV_against_the_top_on_the_structures_mesh": 0.0, "parting_Ta1–N10_Å": 3.27, "bonded": "Ta to 2 N and 4 Ta; C to 1 Ta; H to 1 Ta; N to 3 Ta"}, "after": {"eV_against_the_top_on_the_structures_mesh": -0.01, "parting_Ta1–N10_Å": 3.47, "bonded": "Ta to 2 N and 4 Ta; C to 1 Ta; H to 1 Ta; N to 3 Ta"}}, "at_the_top": {"bonds_to_the_slab_Å": {"Ta1–N(s)": [1.97, 2.06], "Ta1–Ta(s)": [2.9, 2.93, 2.98, 3.61], "C2–Ta(s)": [2.37], "H4–Ta(s)": [2.18], "N10–Ta(s)": [2.06, 2.24, 2.55]}, "own_bonds_Å": {"Ta1–C2": 2.29, "Ta1–C6": 2.2}, "bader_charge_e": -0.43, "bader_charges_e": {"Ta1": 1.7, "C2": -0.58, "C6": -0.49, "N10": -1.42}, "work_function_eV": {"clean": 4.28, "with_it": 4.06}, "d_band_centre_of_the_bonded_atoms_when_clean_eV": 0.92, "largest_move_of_a_slab_atom_Å": 0.2, "wavenumbers_cm-1": "50 87 90 110 132 159 177 180 286 359 415 429 473 479 512 539 567 655 711 795 1155 1221 1316 1367 1371 1382 2670 2888 2906 2950 2968 2976 3360", "structure_Å": "Ta1 0.00 0.00 1.04; C2 2.14 -0.04 1.84; H3 2.42 0.82 2.47; H4 3.10 -0.51 1.46; H5 1.79 -0.86 2.50; C6 -0.60 0.42 3.11; H7 -0.10 1.32 3.51; H8 -1.68 0.58 3.23; H9 -0.33 -0.41 3.79; N10 -2.98 1.19 0.46; H11 -2.80 1.02 1.45; Ta(s) -1.76 0.37 -1.23; Ta(s) 0.31 -2.28 -0.86; Ta(s) 0.25 3.05 -0.87; N(s) 0.33 1.00 -0.73; Ta(s) 2.50 0.30 -0.47; N(s) -1.26 -1.26 0.19; Ta(s) -5.04 0.38 -0.80; Ta(s) -3.00 3.00 -0.52"}}, "doubts": ["Some of these results are doubtful; see the notes after them."], "notes_on_the_results": {"doubts": ["On a rigid slab the saddle has no imaginary mode, so its lowest one is left out of the rates."]}, "run_times": ["a search for a fragment's poses with the learned potential PET-MAD (107 atoms): 1,170 s on 16 vCPUs (Intel Xeon).", "a search for a step's saddles with the learned potential PET-MAD (107 atoms): 643 s on 16 vCPUs (Intel Xeon).", "rev-vdW-DF2 search for a saddle and its ends in our DFT code, with the learned potential PET-MAD choosing the steps (107 atoms): 1,432 s on 16 vCPUs (Intel Xeon).", "rev-vdW-DF2 relaxation of a slab in our DFT code (96 atoms): 72 s on 16 vCPUs (AMD EPYC).", "rev-vdW-DF2 single point on a slab in our DFT code, with a search for lower electronic states, 3 runs (96 to 107 atoms): 88 to 934 s each on 16 vCPUs (AMD EPYC, Intel Xeon).", "r²SCAN+rVV10 single point on a slab in our DFT code, with a search for lower electronic states, 2 runs (96 to 107 atoms): 280 to 945 s each on 16 vCPUs (AMD EPYC, Intel Xeon).", "optB88-vdW single point on a slab in our DFT code, with a search for lower electronic states, 2 runs (96 to 107 atoms): 127 to 374 s each on 16 vCPUs (Intel Xeon).", "RPBE single point on a slab in our DFT code, with a search for lower electronic states, 2 runs (96 to 107 atoms): 103 to 122 s each on 16 vCPUs (Intel Xeon).", "searches for saddles and their ends with a learned potential, and not DFT (107 atoms): 47 s on one shared H100.", "rev-vdW-DF2 force constants of an adsorbate by finite differences in our DFT code, 2 runs (107 atoms): 781 to 1,151 s each on 16 vCPUs (AMD EPYC)."]}